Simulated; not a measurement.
{"formula": "SrLa2SbN", "space_group": "P4/mmm", "property": "plasma frequency and Fermi velocity", "method": {"name": "r²SCAN+rVV10", "program": "The DFT code and BoltzTraP2 26.3.1", "known_error": "In our tests on 28 metals, its plasma frequencies missed the measured ones by 13% in the median and were mostly too high, most of all in the magnets Fe and FeSn, at 1.7 and 2.6 times the measured."}, "notes": ["BoltzTraP2 interpolated the bands from 150 irreducible k-points. The sums over the Fermi surface are at 300 K, without spin–orbit coupling. The plasma frequency is Drude's, unscreened. All electrons are taken to have one mean free path λ, which isn't calculated. Correlations that make electrons heavier are left out."], "values": {"plasma_frequency_eV": 4.37, "rms_fermi_velocity_1e5_m_per_s": 5.55, "resistivity_times_mean_free_path_1e-16_ohm_m2": 14.7, "lowest_plasma_frequency_eV": 4.34, "highest_plasma_frequency_eV": 4.38, "resistivity_times_mean_free_path_along_best_axis_1e-16_ohm_m2": 14.5, "resistivity_times_mean_free_path_along_worst_axis_1e-16_ohm_m2": 14.8}, "structure": {"cell": {"a": 5.035, "c": 5.186}, "sites": [["Sr", "1a", 0, 0, 0], ["La", "2e", 0, 0.5, 0.5], ["Sb", "1c", 0.5, 0.5, 0], ["N", "1b", 0, 0, 0.5]], "relaxed_in": "r²SCAN+rVV10", "starting_structure": "a calculated one from the Alexandria database"}, "ground_state": {"method": "r²SCAN+rVV10", "program": "dft", "energy_above_hull_meV_per_atom": 104, "magnetic_order": "none"}, "notes_on_the_results": {"notes": ["The plasma frequency is 4.38 eV in the ab plane and 4.34 along c, with a root mean square of 4.37. On their own k-mesh, these sums have 0.62 states per eV and atom at the Fermi level.", "The resistivity times λ is 14.8 × 10⁻¹⁶ Ω m² in the ab plane and 14.5 along c, with a harmonic mean of 14.7."]}, "run_times": {"this_property": ["r²SCAN+rVV10 single point with band energies, 2 runs (5 atoms, 320 k-points): 6 s (bands at 70 k-points) and 7 s (bands at 150 k-points) on 4 vCPUs (AMD EPYC).", "r²SCAN+rVV10 single point with band energies (5 atoms, 320 k-points, bands at 320 k-points): 7 s on 16 vCPUs (AMD EPYC).", "BoltzTraP2, band interpolation and Boltzmann transport, 2 runs (5 atoms, 5 bands): 5 s (150 irreducible k-points) and 6 s (70 irreducible k-points) on 4 vCPUs (AMD EPYC).", "Together these used 3.5 vCPU-minutes."]}}